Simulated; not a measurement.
{"formula": "SrPd6Ag6", "space_group": "Immm", "property": "optical response and colour of a metal", "method": {"name": "r²SCAN", "program": "dft", "known_error": "In our tests on 21 metals, its reflectance near 633 nm missed the measured one by 4 percentage points in the median, but by 19 to 28 in copper, TiN and AuAl₂, and in an earlier test by 38 in VN."}, "notes": ["The spectrum is that of independent particles, without local fields or spin–orbit coupling. The free electrons' damping isn't calculated, but taken as 0.1 eV. The transitions between bands are smeared by 0.1 eV, and their lifetimes, which would smooth peaks and dips, are left out.", "A reflectance is a flat surface's at normal incidence, and the colour is that of its mirror reflection in daylight. They and ε are means over polarisations. The film is free-standing and has that mean ε, and the sunlight is AM1.5G. The sphere is far smaller than the wavelength, and a value for a range is a mean over photon energy.", "r²SCAN puts the filled d bands of Ag too high, so any transitions from them begin too low, in a true metal by some tenths of an eV.", "The lowest plasmon is taken as the first energy at which ε₁ rises through zero with an ε₂ under 2, or under 5 if that zero is sharp. The strongest peak of energy loss can lie far higher."], "values": {"unscreened_plasma_energy_of_free_electrons_eV": 4.63, "least_unscreened_plasma_energy_over_polarisations_eV": 4.27, "polarisation_of_plasmon_and_onset": "along a", "lowest_plasmon_eV": 7.42, "interband_onset_eV": null, "reflectance_percent": {"450 nm": 49, "550 nm": 53, "633 nm": 59, "650 nm": 60}, "permittivity_at_633_nm": {"ε1": -5.9, "ε2": 13}, "interband_ε2": {"0.5 eV": 84, "0.75 eV": 48, "1 eV": 31, "1.25 eV": 19, "1.5 eV": 15, "2 eV": 13, "3 eV": 9.7, "5 eV": 4.5}, "plasmonic_quality_−ε1/ε2_at_633_nm": 0.45, "colour_CIELAB": {"L*": 78, "a*": 2, "b*": 5, "C*": 5}, "sunlight_absorbed_by_an_opaque_piece_percent": 36, "daylight_through_a_10_nm_film_percent": 34, "width_of_hyperbolic_range_eV": 0.0, "absorption_of_a_small_sphere_in_water_um2_per_um3": {"400 to 700 nm": 24, "700 to 1350 nm": 5.7}, "mean_interband_ε2_from_800_to_2500_nm": 35}, "structure": {"cell": {"a": 5.347, "b": 9.297, "c": 9.321}, "sites": [["Sr", "2a", 0, 0, 0], ["Pd", "4j", 0.5, 0, 0.2256], ["Pd", "8k", 0.25, 0.25, 0.25], ["Ag", "4g", 0, 0.353, 0], ["Ag", "4h", 0, 0.2869, 0.5], ["Ag", "4i", 0, 0, 0.3496]], "relaxed_in": "r²SCAN", "starting_structure": "a calculated one from the Alexandria database"}, "ground_state": {"method": "r²SCAN", "program": "dft", "energy_above_hull_meV_per_atom": 13, "magnetic_order": "none"}, "notes_on_the_results": {"notes": ["The free electrons' plasma energy is 4.63 eV (4.9 along a, 4.7 along b and 4.3 along c). The plasmon is given for light polarised along a, where the crystal conducts best. With the transitions between bands, the lowest plasmon lies at 7.42 eV, where that polarisation's ε₁ rises through zero and ε₂, with the free electrons' part, is 2.0. By axis, the lowest plasmons are: 7.42 eV along a, none under 8 eV (a zero at 6.84 eV is too damped) along b and 7.64 eV along c.", "For light polarised along a, the ε₂ of the transitions between bands is already over 1 at 0.3 eV, the lowest energy that is looked at, so no onset is given. A clear window, in which it stays under 1 just above the plasmon, is looked for only where the plasmon lies under 5 eV.", "At 633 nm, depending on the polarisation, it reflects 60% along a, 59% along b and 57% along c, a contrast of 3 points.", "The absorption of a small sphere of it in water has no strong, clear peak between 0.5 and 5 eV, but rises to 106 μm² per μm³ by 5 eV. The sphere's plasmon needs ε₁ near −3.5 and a small ε₂.", "From 6.84 eV to 7.73 eV, ε₁ is negative for one polarisation and positive for another. But to count as hyperbolic it has to be larger in size than ε₂ in both, and no such range is 0.05 eV wide. Within that stretch it comes nearest at 7.08 eV, where ε is −0.28 + 2.0i along a, 0.21 + 2.2i along b and −0.28 + 2.1i along c."]}, "run_times": {"this_property": ["r²SCAN single point with independent-particle optics (13 atoms, 256 k-points, 128-point k-mesh for the optics, 221 bands, k·p interpolation between the k-points): 5.8 min on 4 vCPUs (Intel Xeon)."]}}